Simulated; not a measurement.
{"formula": "BiSe2", "space_group": "C2/m", "property": "point defect", "of": {"defect": "Bi vacancy"}, "method": {"name": "HSE06 supercell at one k-point, with the atoms held where r²SCAN+rVV10 left them after a search in PBEsol, and corrected for its size", "program": "VASP 6.6.1, with our DFT code for the band gap and the permittivities, and pydefect 0.10.1 for the correction"}, "notes": ["The remaining notes are on the crystal's structure and ground state.", "A crystal with this formula and space group has been made, but this one began from another, predicted structure, and needn't have the same arrangement of atoms.", "The ground state's two gaps alone don't show whether spin–orbit coupling has inverted the bands.", "Without spin–orbit coupling, the gap in r²SCAN+rVV10 of a compound of Pb, Bi or Po can be far wider than the real one, as it is in PbTe and Bi₂Te₃.", "With spin–orbit coupling a gap in r²SCAN+rVV10 is usually too narrow, unless the bands are inverted, so it needn't be nearer the real one than the gap without."], "caution": "Some of these results are doubtful; see the notes after them.", "values": {"host_band_gap_eV": 0.79}, "structure": {"cell": {"a": 10.944, "b": 4.174, "c": 9.276, "beta": 127.7}, "sites": [["Bi", "4i", 0.0419, 0, 0.3251], ["Se", "4i", 0.3126, 0, 0.3795], ["Se", "4i", 0.4181, 0, 0.0426]], "relaxed_in": "r²SCAN+rVV10", "starting_structure": "a calculated one from the Alexandria database"}, "ground_state": {"method": "r²SCAN+rVV10", "program": "our DFT code", "energy_above_hull_meV_per_atom": 41, "magnetic_order": "none"}, "notes_on_the_results": {"notes": ["Charges from +3 to −1 were calculated, in a supercell of 48 atoms whose images lie 10.9 Å apart. There, at one mean-value k-point, away from Γ, VASP relaxed 18 defect structures with PBEsol, and then, with r²SCAN+rVV10, the best at each charge that the defect held. A relaxation stops, often at its first step in the second functional, once it is predicted to gain under 4 meV more in the first or 8 meV in the second, and that gain is counted. One that runs out of steps may have up to 50 meV left. The size correction (after Kumagai and Oba) uses a static permittivity of 16 to 101 by axis, from our DFT code's perturbation theory with r²SCAN. That functional gives this crystal a direct gap of only 0.54 eV, so the permittivity is a rough one, from a coarse k-mesh that avoids the points of high symmetry.", "VASP then ran HSE06 on four of the defect's structures and on the perfect cell, with the atoms held. Those are the states that were stable in r²SCAN or might become so, and the hybrid hasn't tested any other charge. The valence-band top is the perfect cell's highest level, moved by r²SCAN's step from its k-point to the true top, and the gap of 0.8 eV is HSE06's by our DFT code. These values leave out spin–orbit coupling, which narrows the ground state's gap by 0.36 eV.", "As the Fermi level rises through the gap, the defect's charge seems to go from +3 to +1, then −1. (+3/+1) isn't settled: at a charge of +2, not every starting structure settled in the search for a distortion that traps its electron. Whatever that state's energy, the charges +3 and +1 cross 0.06 eV above the valence-band top and 0.74 eV below the conduction-band bottom. The charge of +1 may not be stable at all, since the state at a charge of +2 may lie lower. (+1/−1) isn't settled, and came out 0.65 eV above the valence-band top and 0.14 eV below the conduction-band bottom. It takes more than one electron at once (negative U), and there the charge 0 lies 0.14 eV higher by a hydrogen-like estimate.", "Counting from the valence-band top, the study from r²SCAN+rVV10's energies, in the same gap, has (+1/−1) at 0.59 eV.", "At a charge of +1, one Se atom nearby moves 2.2 Å, into the empty site, and then has 4 Se at 2.52 to 2.91 Å. At a charge of −1, one Se atom nearby moves 1.5 Å, and then has 2 Se at 2.39 Å. At a charge of +3, one Se atom nearby moves 2.2 Å, into the empty site, and then has 3 Se at 2.40 to 2.79 Å, while one other Se atom moves 1.2 Å towards the site, and 5 atoms have between them formed 4 Se–Se bonds of 2.40 to 2.79 Å.", "Not every starting structure settled in the search for a distortion that traps an electron at a charge of +3, so a lower state at a charge of +2 may have been missed.", "At a charge of +1 and +3 it has in effect become Se on Bi's site beside a vacancy of Se. No barrier to that change was calculated, so a plain vacancy may persist, with other levels. Only the nearest neighbours are listed, so longer bonds may be left out.", "The remaining notes are on the crystal's structure and ground state.", "Another structure of this formula, one from the Materials Project in space group C2/m too but with its atoms arranged differently, lies 26 meV per atom below the crystal."], "on_the_method": {"known_error": "This sort of defect wasn't checked systematically, but donors' levels deeper than 0.1 eV were 0.3 eV from measured ones on average, and anion vacancies' 0.5 eV."}}, "run_times": {"this_property": ["Our DFT code, r²SCAN single point, 2 runs (6 atoms): 7 s (72 k-points) and 15 s (240 k-points) on 4 vCPUs (AMD EPYC).", "Our DFT code, r²SCAN single point with band energies (6 atoms, 160 k-points, bands at 226 k-points): 12 s on 16 vCPUs (AMD EPYC).", "Our DFT code, r²SCAN single point with band energies, 2 runs (6 atoms, 160 k-points): 14 s (bands at 60 k-points) and 18 s (bands at 101 k-points) on 4 vCPUs (AMD EPYC).", "Our DFT code, HSE06 single point with band energies (6 atoms, 108 k-points, bands at 9 k-points): 2.4 min on 16 vCPUs (Intel Xeon).", "Our DFT code, r²SCAN single point with band energies (6 atoms, 135 k-points, bands at 4 k-points): 14 s on 4 vCPUs (Intel Xeon).", "Our DFT code, r²SCAN DFPT permittivity and Born charges with their ground state (6 atoms, 60 k-points): 2.0 min on 16 vCPUs (Intel Xeon).", "Our DFT code, r²SCAN DFPT Γ-point phonons with their ground state (6 atoms, 60 k-points): 3.4 min on 16 vCPUs (Intel Xeon).", "pydefect, finite-size charge corrections, 32 runs: 2 to 6 s each on 4 vCPUs, summing to 90 s.", "Its runs, timed or not, include those on the perfect crystal, and the semilocal search for the defect's structures."]}}